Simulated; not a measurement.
{"formula": "La2CoAgC", "space_group": "P4/mmm", "property": "Bader charges", "method": {"name": "r²SCAN, with Bader's analysis of the density", "program": "our DFT code", "known_error": "In our tests on over 100 crystals, our DFT code's and VASP's mean charges of an element differed by 0.01 e in the median, and by about 0.3 e at most, in perchlorates, where our DFT code's match a calculation with all the electrons."}, "notes": ["A Bader charge is not an oxidation state: in a salt it's usually smaller, and in an alloy it also counts how the atoms share the space.", "Our own script averages the atoms' charges, and gives any maximum of the density on a bond between two like atoms of a non-metal or metalloid to those atoms.", "Electrons between the atoms, as in an electride, count as an atom's unless the density has a maximum there.", "The remaining notes are on the crystal's structure and ground state.", "r²SCAN can give a metal moments that are too large, or that the real one lacks, and can choose the wrong order."], "values": {"mean_charges_e": {"La": 1.45, "Co": -0.2, "Ag": -1.15, "C": -1.55}, "mean_basin_volumes_Å3": {"La": 22.8, "Co": 18.3, "Ag": 29.0, "C": 14.0}}, "structure": {"cell": {"a": 5.405, "c": 3.654}, "sites": [["La", "2e", 0, 0.5, 0.5], ["Co", "1a", 0, 0, 0], ["Ag", "1c", 0.5, 0.5, 0], ["C", "1b", 0, 0, 0.5]], "relaxed_in": "r²SCAN", "starting_structure": "a calculated one from the Open Quantum Materials Database"}, "ground_state": {"method": "r²SCAN", "program": "our DFT code", "energy_above_hull_meV_per_atom": 0, "magnetic_order": "antiferromagnetic"}, "run_times": {"this_property": ["Our DFT code, r²SCAN single point with Bader charges (10 atoms, 400 k-points, spin-polarised): 57 s on 4 vCPUs (AMD EPYC)."]}}